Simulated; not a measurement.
{"material": "amorphous Si₅₃Al₄₇ oxynitride with 50% N", "family": "silicate glasses and oxynitrides", "design": {"base": "Si", "second": "Al", "second_percent": 47, "third": null, "third_percent": 0, "fourth": null, "fourth_percent": 0, "nitrogen": 50}, "nominal_atomic_percent": {"Al": 19.49, "N": 29.27, "O": 29.27, "Si": 21.97}, "method": "One cell of this glass, which learned potentials quenched from the melt and DFT then relaxed. One cell's values scatter about the glass's. Springs kept the hot anions from pairing. So fast a quench leaves more disorder than a real glass has, and the composition may really crystallise or unmix. VASP then calculated the cells in r²SCAN+rVV10 at one k-point, without spin. A cell counts as relaxed if no force is over 0.15 eV/Å. A learned potential proposes how the ions follow a strain or a field, and directions in which it slides are pinned. That can leave one cell's modulus a fifth too high. The moduli are Voigt's averages, an upper bound. Neighbours are counted within 1.32 times the cation's usual distance to its three nearest anions, and their means are over the cations. The mean bond length averages each kind of bond's median. The formation energy is from the elements' crystals and molecules, whose runs had their own cutoff and k-meshes, with no correction. The electrons' responses are plain r²SCAN's. The spectrum is of independent electrons on a finer mesh, with the empty bands raised by HSE06's shift. Tauc's line is fitted where α is 30,000 to 200,000 per cm, and no gap is given where it ends well below the cells' lowest transitions. The index is at 633 nm, from ε∞ in a finite field, with that spectrum's dispersion.", "check_against_measurements": {"summary": "Against measurements on dense films and bulk glasses of oxides and oxynitrides, this method's mean error, and its root-mean-square error in a change, were: density 1% low and 5% (45 cases); Young's modulus 18% low and 21% (29 cases); index 1% high and 3% (34 cases); dielectric constant κ 3% low and 37% (76 cases); Tauc gap 13% low and 23% (31 cases, and 1 with no value). Over amorphous materials of all sorts, they were 1% high and 2% for 50 bond lengths, and 1% high and 13% for 53 coordination numbers. No formation energy or thermal conductivity was compared.", "properties": {"density": {"bar": "met", "least_change_taken_as_resolved": "12%"}, "Young's modulus": {"bar": "missed, with an error in a change of 21% (23% among films), against a bar of 11% and 64% for predicting no change", "least_change_taken_as_resolved": "26%"}, "refractive index": {"bar": "missed, with an error in a change of 4.1% among films, against a bar of 3.5% and 19% for predicting no change", "least_change_taken_as_resolved": "7%"}, "dielectric constant κ": {"bar": "missed, with an error in a change of 37% (45% among films), against a bar of 15% and 90% for predicting no change", "least_change_taken_as_resolved": "57%"}, "Tauc gap": {"bar": "missed, with an error in a change of 23%, against a bar of 9% and 39% for predicting no change", "least_change_taken_as_resolved": "26%"}, "mean bond length": {"bar": "missed, with an error in a change of 2.7% among films, against a bar of 2% and 22% for predicting no change", "least_change_taken_as_resolved": "4%"}, "mean coordination number": {"bar": "missed, with an error in a change of 13% (15% among films), against a bar of 10% and 69% for predicting no change", "least_change_taken_as_resolved": "17%"}}}, "atoms_in_the_cell": {"Al": 19, "N": 29, "O": 29, "Si": 22}, "density_g_per_cm3": 2.898, "youngs_modulus_gpa": 160.204, "mean_coordination": 4.122, "mean_bond_length_angstrom": 1.763, "formation_energy_ev_per_atom": -2.02, "static_dielectric_constant": 7.811, "refractive_index": 1.825, "tauc_gap_ev": 4.75, "bulk_modulus_gpa": 120.006, "shear_modulus_gpa": 62.702, "electronic_dielectric_constant": 3.252, "hse06_gap_between_levels_at_gamma_ev": 3.893, "failures": [], "structure_from_the_learned_potential": {"cubic_cell_side_angstrom": 10.487, "positions_angstrom": {"Al": [[9.806, 3.962, 3.259], [1.325, 9.665, 0.428], [0.406, 6.333, 0.407], [2.887, 5.236, 9.173], [8.605, 4.254, 0.995], [4.367, 3.286, 6.966], [5.731, 0.335, 2.11], [7.368, 2.364, 6.608], [4.447, 8.596, 1.425], [8.033, 6.608, 9.761], [9.724, 8.913, 9.479], [7.048, 2.399, 3.357], [0.756, 0.305, 8.183], [6.979, 10.437, 5.111], [10.421, 3.15, 6.374], [4.867, 0.548, 7.164], [3.403, 5.589, 1.558], [6.725, 9.611, 9.772], [5.879, 1.654, 9.327]], "N": [[5.345, 4.836, 6.608], [10.086, 0.261, 9.55], [4.279, 1.897, 10.46], [7.153, 5.67, 0.827], [8.011, 8.35, 9.49], [9.139, 2.977, 10.242], [1.822, 6.426, 8.239], [0.54, 1.149, 6.443], [9.788, 4.22, 5.026], [4.595, 6.924, 1.994], [0.494, 3.968, 7.932], [9.348, 0.795, 1.503], [5.753, 2.105, 7.516], [10.279, 4.962, 1.678], [1.554, 0.126, 1.994], [5.644, 2.121, 2.268], [5.127, 10.268, 8.838], [9.915, 0.731, 3.889], [4.122, 3.552, 4.89], [9.648, 5.609, 9.376], [7.338, 0.824, 10.018], [5.959, 7.558, 7.231], [0.377, 8.129, 0.214], [2.029, 5.346, 0.386], [2.331, 0.623, 9.14], [8.199, 0.748, 6.162], [6.842, 3.042, 5.005], [7.149, 0.433, 3.36], [4.883, 4.562, 1.26]], "O": [[2.34, 8.396, 3.485], [3.156, 8.791, 8.074], [1.684, 3.067, 5.162], [2.446, 0.457, 4.473], [4.435, 7.728, 4.897], [3.197, 9.121, 0.215], [7.765, 5.673, 6.384], [5.405, 9.982, 5.843], [4.18, 9.949, 2.661], [3.359, 1.479, 6.653], [0.566, 2.767, 2.54], [0.576, 8.969, 7.963], [6.089, 5.311, 3.693], [6.899, 5.547, 8.817], [5.909, 9.441, 0.945], [2.497, 5.847, 4.616], [9.038, 6.704, 4.365], [3.177, 3.472, 8.553], [9.645, 9.125, 5.443], [8.276, 3.413, 2.535], [7.11, 8.574, 4.905], [1.993, 8.012, 5.968], [8.809, 8.857, 2.935], [1.7, 2.788, 0.29], [6.236, 3.39, 10.119], [8.722, 3.151, 7.499], [4.542, 5.696, 9.457], [10.184, 6.363, 6.69], [2.453, 4.336, 2.676]], "Si": [[2.095, 1.498, 5.636], [2.821, 2.206, 9.718], [0.338, 5.667, 8.002], [1.855, 7.98, 7.573], [8.695, 0.002, 2.829], [0.269, 1.142, 2.443], [9.698, 0.315, 5.535], [5.641, 8.267, 5.841], [2.733, 4.227, 4.363], [5.852, 5.743, 2.136], [1.275, 3.988, 1.368], [3.553, 9.851, 9.237], [8.921, 1.235, 10.366], [2.6, 9.995, 3.169], [2.846, 7.441, 4.738], [8.706, 8.255, 4.435], [9.518, 3.782, 8.838], [5.138, 2.924, 0.965], [6.392, 5.974, 7.242], [5.682, 4.274, 4.989], [5.866, 5.025, 10.122], [9.166, 5.662, 5.619]]}}, "structure_relaxed_by_dft": {"cubic_cell_side_angstrom": 10.465, "positions_angstrom": {"Al": [[9.784, 3.97, 3.247], [1.289, 9.666, 0.423], [0.397, 6.322, 0.408], [2.889, 5.233, 9.142], [8.579, 4.241, 0.99], [4.349, 3.276, 6.951], [5.712, 0.326, 2.134], [7.355, 2.356, 6.602], [4.435, 8.585, 1.418], [8.014, 6.595, 9.739], [9.705, 8.889, 9.45], [7.039, 2.39, 3.356], [0.76, 0.304, 8.171], [6.957, 10.402, 5.113], [10.408, 3.139, 6.357], [4.853, 0.547, 7.156], [3.391, 5.585, 1.548], [6.715, 9.591, 9.761], [5.875, 1.652, 9.306]], "N": [[5.31, 4.839, 6.59], [10.099, 0.253, 9.564], [4.277, 1.903, 10.425], [7.144, 5.66, 0.825], [7.996, 8.336, 9.479], [9.135, 2.974, 10.218], [1.828, 6.418, 8.205], [0.539, 1.141, 6.439], [9.773, 4.207, 5.014], [4.586, 6.916, 1.987], [0.506, 3.96, 7.911], [9.327, 0.815, 1.512], [5.741, 2.108, 7.504], [10.254, 4.954, 1.665], [1.558, 0.14, 1.987], [5.625, 2.11, 2.28], [5.128, 10.251, 8.828], [9.902, 0.724, 3.892], [4.111, 3.529, 4.877], [9.633, 5.602, 9.35], [7.34, 0.824, 9.977], [5.946, 7.556, 7.243], [0.38, 8.111, 0.206], [2.022, 5.333, 0.375], [2.336, 0.634, 9.113], [8.182, 0.734, 6.161], [6.838, 3.044, 5.0], [7.137, 0.427, 3.37], [4.876, 4.553, 1.26]], "O": [[2.321, 8.365, 3.459], [3.147, 8.794, 8.047], [1.672, 3.052, 5.151], [2.435, 0.434, 4.478], [4.42, 7.704, 4.882], [3.187, 9.108, 0.215], [7.735, 5.669, 6.357], [5.384, 9.952, 5.838], [4.169, 9.923, 2.668], [3.357, 1.485, 6.637], [0.574, 2.771, 2.547], [0.561, 8.953, 7.942], [6.087, 5.306, 3.685], [6.894, 5.524, 8.795], [5.903, 9.431, 0.954], [2.474, 5.827, 4.622], [9.017, 6.673, 4.328], [3.163, 3.471, 8.527], [9.621, 9.092, 5.423], [8.253, 3.41, 2.531], [7.087, 8.535, 4.89], [1.982, 8.019, 5.944], [8.788, 8.835, 2.914], [1.692, 2.776, 0.291], [6.239, 3.372, 10.115], [8.711, 3.141, 7.483], [4.542, 5.683, 9.441], [10.158, 6.352, 6.667], [2.455, 4.33, 2.666]], "Si": [[2.086, 1.488, 5.628], [2.816, 2.207, 9.697], [0.344, 5.658, 7.976], [1.849, 7.973, 7.552], [8.679, 0.004, 2.825], [0.272, 1.147, 2.45], [9.679, 0.301, 5.533], [5.625, 8.237, 5.834], [2.723, 4.209, 4.353], [5.84, 5.738, 2.129], [1.271, 3.981, 1.364], [3.551, 9.843, 9.221], [8.913, 1.234, 10.345], [2.585, 9.97, 3.161], [2.827, 7.421, 4.723], [8.687, 8.224, 4.412], [9.505, 3.787, 8.819], [5.128, 2.91, 0.974], [6.366, 5.968, 7.226], [5.667, 4.265, 4.979], [5.865, 5.008, 10.105], [9.139, 5.644, 5.599]]}}, "run_times": ["melt and quench on the learned potential PET-MAD-S 1.6 (with VASP's single points, to correct its pressure), 6 runs (99 to 101 atoms): 4,607 to 5,759 s each on 4 vCPUs (AMD EPYC).", "r²SCAN+rVV10 relaxation in VASP, 6 runs (99 to 101 atoms): 295 to 819 s each on 16 vCPUs (AMD EPYC, Intel Xeon).", "r²SCAN response to a field in VASP, 4 runs (99 to 101 atoms): 339 to 1,164 s each on 16 vCPUs (AMD EPYC, Intel Xeon).", "r²SCAN+rVV10 force constants in VASP, 4 runs (99 to 101 atoms): 504 to 570 s each on 16 vCPUs (AMD EPYC).", "r²SCAN+rVV10 elastic constants in VASP, 6 runs (99 to 101 atoms): 549 to 1,100 s each on 16 vCPUs (AMD EPYC, Intel Xeon).", "HSE06 levels in VASP, 4 runs (99 to 101 atoms): 110 to 282 s each on 16 vCPUs (AMD EPYC).", "r²SCAN optical spectrum in VASP, 4 runs (99 to 101 atoms): 336 to 537 s each on 16 vCPUs (AMD EPYC)."]}